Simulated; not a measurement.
{"material": "P-62m Pd₂Si(11-21) on P-3m1 Ag₂F(01-11)", "family": "joints between two conductors", "design": {"substrate": "Ag2F", "film": "Pd2Si", "fit": 1}, "method": "One abrupt interface between two stoichiometric slabs in vacuum, at 0 K, with the film strained to the substrate. Indices are on the axes of each space group's standard setting. Each crystal was relaxed beforehand in r²SCAN+rVV10 in VASP. The learned potential PET-MAD ranked its faces and endings, and with D3 chose the arrangement, and but for magnetic metals and some other magnets set the film's thinning and inner displacements and each slab's far face, which DFT holds as they are. r²SCAN+rVV10 in our DFT code (PAW, 480 eV, dipole correction) relaxed up to 6 Å on each side of the interface, and the same atoms of each slab alone, for up to three pairs of endings. The values are those of the pair with the highest work of separation less the cost of its two cuts, which is the potential's less what the bare slabs gain in DFT.", "check_against_measurements": {"summary": "The works were compared with published values for 30 pairs. The 6 pairs of solid elements, whose values rest on estimated surface energies, were 0.27 J/m² off (root mean square), but the 24 of a metal on a carbide, nitride or boride, mostly measured as liquid drops and then raised by 28% (the median by which the solid metals' calculated surface energies exceed their liquids' measured surface tensions), were 1.3 J/m² too high on average, and their differences hardly beat predicting none (1.15 against 1.26 J/m²). The work functions of 41 faces, nearly all of elements, were 0.31 eV off, and 0.11 eV too low on average. Works between other compounds, and the distance, are unchecked. About a fifth of the library was added after this comparison: most of its magnets, ordered alloys and semimetals, every crystal of over 24 atoms, and those with Pr, Nd or a noble gas.", "properties": {"work of separation": {"bar": "missed, with an error in a change of 1.18 J/m², against a bar of 0.45 and 1.44 for predicting no change", "least_change_taken_as_resolved": "1.45 J/m²"}, "contact potential": {"bar": "missed, with an error in a change of 0.41 eV, against a bar of 0.30 and 0.82 for predicting no change", "least_change_taken_as_resolved": "0.45 eV"}}}, "warnings": ["Nothing tests how far the two crystals would react in time, or whether this interface could be grown. Other faces, endings or oxygen contents can give very different values."], "substrate": {"formula": "Ag2F", "space_group": "P-3m1", "lattice_lengths_A": [2.97, 2.97, 5.714], "face": "(01-11)", "cells_in_the_ending": 1, "outer_planes_before_relaxing": "Ag₂F, Ag₂F at 2.4 Å", "on_the_relaxed_bare_face": "each element's outermost atom lies at a depth of 0.0 Å for F and 0.1 Å for Ag", "bare_work_function_eV": 4.71}, "film": {"formula": "Pd2Si", "space_group": "P-62m", "lattice_lengths_A": [6.466, 6.466, 3.492], "face": "(11-21)", "cells_in_the_ending": 1, "outer_planes_before_relaxing": "Pd₂Si₂, Pd₃ at 0.6 Å, PdSi at 1.2 Å, Pd₂Si₂ at 2.5 Å", "on_the_relaxed_bare_face": "each element's outermost atom lies at a depth of 0.0 Å for Si and 0.0 Å for Pd", "note": "The lattice lengths are the unstrained crystal's, and the bare levels the strained film's.", "bare_work_function_eV": 5.05}, "fit": "2 cells of Pd₂Si(11-21) on 6 of Ag₂F(01-11), with [1-213] along [10-1-1], in 111.7 Å² and 180 atoms; the film is strained by +4.7% and +0.1% in the plane and −2.1% along its normal", "values": {"work_of_separation_J_per_m2": 1.8, "shortest_distance_across_A": 1.71, "contact_potential_eV": 0.33}, "standard_errors": {}, "definitions": {"work_of_separation_J_per_m2": "The energy to part the interface into two relaxed slabs, with the film still strained.", "shortest_distance_across_A": "The shortest distance between an atom of the substrate and one of the film.", "contact_potential_eV": "The film's work function less the substrate's, on the bare faces that join."}, "search": ["the learned potential PET-MAD, with D3's dispersion, relaxed 32 placings, and has a work of separation of 2.01 J/m² for this one", "Ag₂F ends, before relaxing and in one cell of its face, in Ag₂F, Ag₂F at 2.4 Å", "Pd₂Si ends, before relaxing and in one cell of its face, in Pd₂Si₂, Pd₃ at 0.6 Å, PdSi at 1.2 Å, Pd₂Si₂ at 2.5 Å"], "other_endings": [], "bonding": "shortest distance across 1.71 Å (Si–F, the film's atom first); contacts within 1.17 times their covalent radii and 0.7 Å of both atoms' shortest: Si–F 1.8 per nm² at 1.71–1.72 Å, Si–Ag 5.4 per nm² at 2.47–2.91 Å, Pd–Ag 18.8 per nm² at 2.71–3.32 Å", "structure": {"cell_A": [[4.455, 6.266, 0.0], [-13.364, 6.266, 0.0], [0.0, 0.0, 35.84]], "symbols": "Ag F Ag Ag F Ag Ag F Ag Ag F Ag Ag F Ag Ag F Ag Ag F Ag Ag F Ag Ag F Ag Ag F Ag Ag F Ag Ag F Ag Ag F Ag Ag F Ag Ag F Ag Ag F Ag Ag F Ag Ag F Ag Ag F Ag Ag F Ag Ag F Ag Ag F Ag Ag F Ag Ag F Ag Ag F Ag Ag F Ag Ag F Ag Ag F Ag Ag F Ag Ag F Ag Si Pd Pd Pd Pd Pd Pd Si Si Si Pd Pd Pd Pd Pd Pd Si Si Si Pd Pd Pd Pd Pd Pd Si Si Si Pd Pd Pd Pd Pd Pd Si Si Si Pd Pd Pd Pd Pd Pd Si Si Si Pd Pd Pd Pd Pd Pd Si Si Si Pd Pd Pd Pd Pd Pd Si Si Si Pd Pd Pd Pd Pd Pd Si Si Si Pd Pd Pd Pd Pd Pd Si Si Si Pd Pd Pd Pd Pd Pd Si Si", "substrate_atoms": 90, "positions_from_the_learned_potential_A": [[-8.91, 12.35, 7.13], [-7.42, 10.41, 6.98], [-8.92, 8.5, 7.21], [-7.42, 11.37, 9.44], [-8.9, 9.47, 9.53], [-7.43, 7.5, 9.56], [-8.91, 10.33, 11.79], [-7.42, 8.38, 11.85], [-8.91, 6.43, 11.92], [-7.48, 9.25, 14.1], [-8.93, 7.36, 14.2], [-8.91, 11.69, 14.26], [-8.98, 8.02, 16.66], [-10.41, 6.21, 16.42], [-7.42, 10.39, 16.6], [-10.39, 6.08, 7.13], [-4.45, 10.41, 6.98], [-5.95, 8.5, 7.21], [-8.91, 5.1, 9.44], [-5.93, 9.47, 9.53], [-4.46, 7.5, 9.56], [-5.94, 10.33, 11.79], [-4.45, 8.38, 11.85], [-5.94, 6.43, 11.92], [-4.47, 9.27, 14.14], [-5.96, 7.33, 14.18], [-10.42, 5.36, 14.26], [-5.92, 8.08, 16.4], [-7.44, 6.22, 16.42], [-8.92, 4.29, 16.73], [-7.42, 6.08, 7.13], [-5.94, 4.15, 6.98], [-2.98, 8.5, 7.21], [-5.94, 5.1, 9.44], [-2.96, 9.47, 9.53], [-1.49, 7.5, 9.56], [-7.42, 4.06, 11.79], [-1.48, 8.38, 11.85], [-2.97, 6.43, 11.92], [-5.96, 3.04, 14.14], [-2.93, 7.38, 14.17], [-7.46, 5.38, 14.25], [-2.93, 8.26, 16.51], [-4.4, 6.3, 16.36], [-5.95, 4.48, 16.93], [-4.45, 6.08, 7.13], [-2.97, 4.15, 6.98], [-4.46, 2.23, 7.21], [-2.97, 5.1, 9.44], [-4.45, 3.2, 9.53], [1.48, 7.5, 9.56], [-4.45, 4.06, 11.79], [-2.97, 2.11, 11.85], [-0.0, 6.43, 11.92], [-2.88, 3.01, 14.19], [0.14, 7.33, 14.23], [-4.45, 5.35, 14.25], [-4.49, 2.16, 16.36], [-1.38, 6.44, 16.43], [-2.95, 4.5, 16.67], [1.49, 6.08, 7.13], [-10.39, 10.41, 6.98], [1.48, 2.23, 7.21], [2.97, 5.1, 9.44], [1.49, 3.2, 9.53], [-10.4, 7.5, 9.56], [1.48, 4.06, 11.79], [-10.39, 8.38, 11.85], [-11.88, 6.43, 11.92], [-10.4, 9.25, 14.08], [-11.94, 7.33, 14.24], [1.55, 5.4, 14.26], [1.5, 2.15, 16.51], [-13.12, 6.47, 17.03], [-10.17, 10.49, 16.5], [-1.48, 6.08, 7.13], [0.0, 4.15, 6.98], [-1.49, 2.23, 7.21], [0.0, 5.1, 9.44], [-1.48, 3.2, 9.53], [-0.01, 1.24, 9.56], [-1.48, 4.06, 11.79], [0.0, 2.11, 11.85], [2.97, 6.43, 11.92], [-0.01, 2.99, 14.11], [-1.44, 1.07, 14.72], [-1.49, 5.43, 14.21], [-1.59, 2.16, 17.03], [1.65, 6.18, 16.89], [-0.12, 4.4, 16.44], [-8.25, 5.57, 28.84], [-3.26, 9.55, 28.86], [-2.65, 6.88, 28.35], [-3.46, 3.87, 28.41], [-7.25, 7.78, 28.38], [-5.97, 5.22, 27.84], [0.91, 7.28, 27.87], [-4.89, 8.01, 27.91], [-5.57, 2.71, 27.94], [-2.28, 5.18, 26.73], [-8.39, 5.89, 26.48], [-3.48, 9.34, 26.14], [-4.24, 6.56, 26.09], [-1.24, 7.45, 26.06], [-6.63, 8.0, 25.66], [-4.32, 3.68, 25.72], [-5.6, 10.68, 25.41], [-6.3, 5.43, 25.41], [-2.95, 7.69, 24.34], [-2.38, 5.26, 24.29], [-8.46, 5.64, 23.81], [-4.89, 9.1, 23.78], [-6.36, 3.67, 23.78], [-0.62, 7.37, 23.31], [-4.93, 6.19, 23.38], [-4.0, 3.79, 23.21], [-6.97, 7.91, 23.18], [-8.07, 3.96, 21.98], [-3.08, 7.81, 21.92], [-2.36, 5.1, 21.46], [-3.24, 2.36, 21.5], [-7.04, 6.2, 21.51], [-5.75, 3.65, 21.13], [-5.7, 8.87, 21.13], [-4.64, 6.13, 20.89], [-0.94, 7.34, 20.84], [-1.87, 3.46, 19.51], [-7.99, 4.15, 19.47], [-3.36, 7.54, 19.17], [-4.03, 4.57, 19.19], [-1.04, 5.74, 19.02], [-6.13, 6.59, 18.99], [-3.85, 1.81, 18.97], [-5.34, 8.9, 18.68], [-5.97, 2.83, 18.81], [-1.57, 2.44, 28.84], [3.42, 6.42, 28.86], [-9.33, 10.02, 28.35], [-10.14, 7.0, 28.41], [-0.57, 4.64, 28.38], [0.71, 2.09, 27.84], [-5.77, 10.41, 27.87], [1.79, 4.88, 27.91], [-12.25, 5.84, 27.94], [-8.96, 8.31, 26.73], [-1.71, 2.76, 26.48], [3.2, 6.2, 26.14], [2.44, 3.43, 26.09], [-7.92, 10.58, 26.06], [0.05, 4.87, 25.66], [-11.0, 6.81, 25.72], [1.08, 7.55, 25.41], [0.38, 2.3, 25.41], [-9.63, 10.82, 24.34], [-9.06, 8.39, 24.29], [-1.78, 2.51, 23.81], [1.8, 5.96, 23.78], [0.32, 0.53, 23.78], [-7.3, 10.5, 23.32], [1.76, 3.07, 23.38], [-10.67, 6.91, 23.2], [-0.28, 4.78, 23.16], [-1.38, 0.85, 22.03], [-9.74, 10.98, 21.92], [-9.08, 8.24, 21.47], [-9.91, 5.47, 21.48], [-0.33, 3.08, 21.47], [-12.33, 6.86, 21.13], [0.97, 5.73, 21.13], [2.07, 3.03, 20.87], [-7.62, 10.49, 20.85], [-8.62, 6.59, 19.57], [-1.29, 0.98, 19.62], [-9.93, 10.71, 19.18], [-10.68, 7.79, 19.07], [-7.77, 8.87, 19.04], [0.62, 3.48, 18.92], [-6.21, 11.26, 18.95], [1.44, 5.76, 18.56], [-12.68, 6.23, 18.67]], "relaxed_positions_A": [[-8.91, 12.35, 7.13], [-7.42, 10.41, 6.98], [-8.92, 8.5, 7.21], [-7.42, 11.37, 9.44], [-8.9, 9.47, 9.53], [-7.43, 7.5, 9.56], [-8.91, 10.33, 11.79], [-7.42, 8.38, 11.85], [-8.91, 6.43, 11.92], [-7.48, 9.26, 14.11], [-8.95, 7.34, 14.18], [-8.92, 11.67, 14.28], [-8.99, 8.01, 16.72], [-10.49, 6.24, 16.38], [-7.45, 10.37, 16.62], [-10.39, 6.08, 7.13], [-4.45, 10.41, 6.98], [-5.95, 8.5, 7.21], [-8.91, 5.1, 9.44], [-5.93, 9.47, 9.53], [-4.46, 7.5, 9.56], [-5.94, 10.33, 11.79], [-4.45, 8.38, 11.85], [-5.94, 6.43, 11.92], [-4.47, 9.26, 14.16], [-5.97, 7.33, 14.18], [-10.42, 5.34, 14.26], [-5.96, 8.07, 16.43], [-7.48, 6.21, 16.38], [-8.96, 4.28, 16.74], [-7.42, 6.08, 7.13], [-5.94, 4.15, 6.98], [-2.98, 8.5, 7.21], [-5.94, 5.1, 9.44], [-2.96, 9.47, 9.53], [-1.49, 7.5, 9.56], [-7.42, 4.06, 11.79], [-1.48, 8.38, 11.85], [-2.97, 6.43, 11.92], [-5.96, 3.04, 14.15], [-2.92, 7.38, 14.16], [-7.47, 5.36, 14.22], [-2.91, 8.27, 16.56], [-4.37, 6.37, 16.32], [-5.95, 4.51, 16.93], [-4.45, 6.08, 7.13], [-2.97, 4.15, 6.98], [-4.46, 2.23, 7.21], [-2.97, 5.1, 9.44], [-4.45, 3.2, 9.53], [1.48, 7.5, 9.56], [-4.45, 4.06, 11.79], [-2.97, 2.11, 11.85], [0.0, 6.43, 11.92], [-2.89, 3.01, 14.18], [0.12, 7.34, 14.22], [-4.46, 5.35, 14.22], [-4.49, 2.18, 16.39], [-1.36, 6.45, 16.45], [-2.96, 4.52, 16.61], [1.49, 6.08, 7.13], [-10.39, 10.41, 6.98], [1.48, 2.23, 7.21], [2.97, 5.1, 9.44], [1.49, 3.2, 9.53], [-10.4, 7.5, 9.56], [1.48, 4.06, 11.79], [-10.39, 8.38, 11.85], [-11.88, 6.43, 11.92], [-10.39, 9.25, 14.07], [-11.96, 7.34, 14.2], [1.56, 5.39, 14.24], [1.48, 2.1, 16.48], [-13.14, 6.43, 17.07], [-10.22, 10.46, 16.49], [-1.48, 6.08, 7.13], [0.0, 4.15, 6.98], [-1.49, 2.23, 7.21], [0.0, 5.1, 9.44], [-1.48, 3.2, 9.53], [-0.01, 1.24, 9.56], [-1.48, 4.06, 11.79], [0.0, 2.11, 11.85], [2.97, 6.43, 11.92], [-0.01, 3.0, 14.09], [-1.46, 1.1, 14.76], [-1.48, 5.43, 14.21], [-1.58, 2.2, 17.09], [1.65, 6.15, 16.95], [-0.1, 4.39, 16.42], [-8.22, 5.57, 28.86], [-3.24, 9.55, 28.87], [-2.62, 6.88, 28.37], [-3.44, 3.86, 28.43], [-7.22, 7.77, 28.4], [-5.94, 5.21, 27.85], [0.94, 7.27, 27.88], [-4.87, 8.01, 27.93], [-5.54, 2.71, 27.96], [-2.25, 5.17, 26.74], [-8.37, 5.89, 26.5], [-3.45, 9.33, 26.15], [-4.22, 6.56, 26.1], [-1.21, 7.44, 26.08], [-6.6, 7.99, 25.67], [-4.3, 3.68, 25.73], [-5.57, 10.68, 25.43], [-6.28, 5.43, 25.42], [-2.92, 7.68, 24.36], [-2.36, 5.25, 24.3], [-8.44, 5.63, 23.83], [-4.86, 9.09, 23.79], [-6.33, 3.66, 23.8], [-0.62, 7.33, 23.29], [-4.9, 6.17, 23.35], [-3.97, 3.78, 23.23], [-6.94, 7.92, 23.19], [-8.05, 3.98, 21.99], [-3.07, 7.84, 21.94], [-2.4, 5.11, 21.45], [-3.22, 2.36, 21.52], [-7.04, 6.24, 21.51], [-5.72, 3.69, 21.13], [-5.69, 8.9, 21.13], [-4.64, 6.14, 20.86], [-0.97, 7.35, 20.81], [-1.88, 3.44, 19.51], [-7.99, 4.13, 19.49], [-3.32, 7.49, 19.21], [-4.02, 4.56, 19.15], [-1.03, 5.71, 19.04], [-6.12, 6.56, 18.98], [-3.86, 1.78, 19.0], [-5.3, 8.86, 18.67], [-5.96, 2.87, 18.8], [-1.54, 2.43, 28.86], [3.45, 6.41, 28.87], [-9.31, 10.01, 28.37], [-10.12, 7.0, 28.43], [-0.54, 4.64, 28.4], [0.74, 2.08, 27.85], [-5.74, 10.4, 27.88], [1.81, 4.88, 27.93], [-12.22, 5.84, 27.96], [-8.93, 8.3, 26.74], [-1.69, 2.76, 26.5], [3.23, 6.2, 26.15], [2.46, 3.43, 26.1], [-7.9, 10.57, 26.08], [0.08, 4.86, 25.67], [-10.98, 6.81, 25.73], [1.11, 7.55, 25.43], [0.41, 2.29, 25.42], [-9.6, 10.81, 24.36], [-9.04, 8.39, 24.3], [-1.75, 2.5, 23.83], [1.82, 5.96, 23.79], [0.35, 0.53, 23.8], [-7.3, 10.46, 23.29], [1.8, 3.05, 23.36], [-10.64, 6.9, 23.23], [-0.27, 4.79, 23.18], [-1.36, 0.87, 22.05], [-9.73, 11.02, 21.91], [-9.11, 8.24, 21.47], [-9.9, 5.48, 21.5], [-0.33, 3.11, 21.47], [-12.31, 6.9, 21.15], [0.94, 5.76, 21.15], [2.07, 3.07, 20.85], [-7.64, 10.49, 20.82], [-8.63, 6.57, 19.54], [-1.3, 0.95, 19.65], [-9.9, 10.66, 19.17], [-10.69, 7.79, 19.08], [-7.73, 8.83, 19.07], [0.62, 3.46, 18.9], [-6.21, 11.24, 18.97], [1.45, 5.74, 18.6], [-12.68, 6.24, 18.71]], "largest_force_eV_per_A": 0.018}, "run_times": ["structure search with the learned potential PET-MAD and D3 (180 atoms): 301 s on 16 vCPUs (AMD EPYC).", "r²SCAN+rVV10 relaxation of a slab in our DFT code, 3 runs (90 to 180 atoms): 100 to 717 s each on 16 vCPUs (AMD EPYC).", "r²SCAN+rVV10 single point of a slab in our DFT code, 3 runs (90 to 180 atoms): 62 to 399 s each on 16 vCPUs (AMD EPYC, Intel Xeon)."]}